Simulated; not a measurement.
{"formula": "Mg3Ta2Al18", "space_group": "Fd-3m", "property": "surface energy and work function", "of": {"face": "(1 1 0)", "terminations": ["Mg2Al0.5 (out of Mg2TaAl4), with 3 Al at 1.38 Å beneath it as cut", "TaAl3.5 (out of Mg2TaAl4), with 3 Al at 1.38 Å beneath it as cut"]}, "method": {"name": "r²SCAN on a slab", "program": "dft", "known_error": "In our r²SCAN tests, work functions were 0.2 eV too low on average and up to 0.7 (37 faces of 16 crystals), and five elements' mean surface energies within 21% of measurement; compounds' are untested."}, "notes": ["The surface stress is rough: in our test on one face of a metal, it went from 0.8 to 1.9 N/m with the mesh and the thickness.", "The cut shares one plane's atoms unevenly between the two sides, and a face that ends in a whole plane can have very different values.", "The cut breaks 26.1 Al–Al (2.72 to 3.01 Å), 19.6 Mg–Al (3.13 to 3.22 Å), 6.5 Ta–Al (2.61 to 2.88 Å) and 1.3 Mg–Mg (3.19 Å) bonds per nm², for the two new faces together.", "The slab's two sides differ, so its energy and stress are their means, and any pair of numbers is in the order of the terminations.", "The slab is bare and stoichiometric. A learned potential (PET-OMat) chose its cut and starting positions, from which r²SCAN relaxed it, with its middle held. A reconstruction may have been missed, and no other thickness was tried.", "The values leave out spin–orbit coupling."], "values": {"mean_surface_energy_J_per_m2": 1.38, "work_function_eV": [4.1, 4.28], "mean_tensile_surface_stress_averaged_over_directions_N_per_m": 1.0, "outer_atoms_move_out_from_slab_middle_A": [{"Mg": {"least": -0.41, "greatest": -0.27}, "Al": 0.36}, {"Ta": -0.08, "Al": {"least": -0.25, "greatest": 0.21}}]}, "structure": {"origin_choice": 2, "cell": {"a": 14.723}, "sites": [["Mg", "8a", 0.125, 0.125, 0.125], ["Mg", "16c", 0, 0, 0], ["Ta", "16d", 0.5, 0.5, 0.5], ["Al", "48f", 0.4828, 0.125, 0.125], ["Al", "96g", 0.0593, 0.0593, 0.3231]], "relaxed_in": "r²SCAN", "starting_structure": "a calculated one from the Materials Project", "slab": {"atoms": 92, "thickness_A": 10.4, "surface_cell": {"a": 10.41, "b": 14.72, "gamma": 90.0}}}, "ground_state": {"method": "r²SCAN", "program": "dft", "energy_above_hull_meV_per_atom": 0, "magnetic_order": "none"}, "notes_on_the_results": {"notes": ["Another cut of this face gives 1.36 J/m², as the mean of its two sides."]}, "run_times": {"this_property": ["The learned potential PET-OMat, first guess at the structure, which DFT may not use (46 atoms): 10 s on 4 vCPUs (AMD EPYC).", "The learned potential PET-OMat, screening and relaxations of candidate slabs, 4 runs: from 67 s (at most 112 atoms, 1 face) to 5.0 min (at most 200 atoms, 4 faces) on 16 vCPUs, summing to 9.5 min.", "r²SCAN relaxation in a fixed cell, 6 runs (92 atoms, cell with vacuum): from 53 s (16 k-points, 6 steps) to 1.8 min (12 k-points, 6 steps) on 16 vCPUs (AMD EPYC), summing to 8.0 min.", "r²SCAN single point, 9 runs: from 51 s (92 atoms, 36 k-points, cell with vacuum) to 1.8 min (46 atoms, 312 k-points) on 16 vCPUs (AMD EPYC), summing to 12 min.", "Together these used 7.9 vCPU-hours.", "These runs were for 6 cuts of its faces together."]}}